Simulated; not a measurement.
{"formula": "Ba3Sr2Si2N6", "space_group": "C2/c", "property": "band gap under pressure", "method": {"name": "r²SCAN, from cells of slightly less and more volume with the shape and atoms relaxed, at 0 K", "program": "dft", "known_error": "In our tests of r²SCAN on nine mostly stiff crystals without moments, the gap's dE/d ln V was on average 1.0 eV from the measured one and its dE/dP 7 meV per GPa, though a soft crystal's error per GPa can be many times that."}, "notes": ["The remaining notes are on the crystal's structure and ground state.", "The gap in r²SCAN is typically 20 to 30% too narrow, by our tests."], "structure": {"cell": {"a": 10.289, "b": 6.895, "c": 13.564, "beta": 100.5}, "sites": [["Ba", "4e", 0, 0.1032, 0.25], ["Ba", "8f", 0.0576, 0.2336, 0.9918], ["Sr", "8f", 0.1548, 0.4377, 0.7128], ["Si", "8f", 0.2235, 0.3561, 0.4241], ["N", "8f", 0.0683, 0.4482, 0.3744], ["N", "8f", 0.1601, 0.0841, 0.6509], ["N", "8f", 0.2168, 0.0943, 0.4447]], "relaxed_in": "r²SCAN", "starting_structure": "a guess, made by putting other elements into another crystal's structure, and relaxing or resizing it with learned potentials"}, "values": {"gap_slope_with_pressure_meV_per_GPa": 30.9, "gap_slope_with_log_volume_eV": -2.46, "least_direct_gap_slope_with_log_volume_eV": -2.98, "hydrostatic_bulk_modulus_GPa": 79.8}, "ground_state": {"method": "r²SCAN", "program": "dft", "energy_above_hull_meV_per_atom": 0, "band_gap_eV": 1.64, "magnetic_order": "none"}, "notes_on_the_results": {"notes": ["With 2% less and more volume (steps of 0.02 in ln V), and the shape and atoms relaxed, the pressure changes by +1.68 and −1.51 GPa, which is a bulk modulus of 79.8 GPa. Each 1% of volume changes a by 0.22%, b by 0.53% and c by 0.22%, and the angles too.", "The r²SCAN gap changes by +50 meV when squeezed and by −48 meV when stretched, so dE/d ln V is −2.46 eV and dE/dP is 30.9 meV per GPa.", "The least direct gap changes by +59 meV when squeezed and by −60 meV when stretched, so its dE/d ln V is −2.98 eV and its dE/dP is 37.3 meV per GPa."]}, "run_times": {"this_property": ["r²SCAN relaxation in a fixed cell, 7 runs (26 atoms, 100 k-points): from 21 s (3 steps) to 73 s (4 steps) on 16 vCPUs, summing to 4.8 min.", "r²SCAN single point with band energies, 3 runs (26 atoms, 24 k-points, bands at 44 k-points): 8 to 24 s each on 16 vCPUs, summing to 42 s.", "Together these used 87 vCPU-minutes."]}}